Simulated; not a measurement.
{"formula": "SiC", "crystal": "4H-SiC", "space_group": "P6_3mc", "property": "how much a point defect lowers the lattice thermal conductivity", "of": {"defect": "Be on Si's site", "site": "2b (0.3333, 0.6667, 0.25)", "charge": -2, "unpaired_electrons": 0, "guest's_distance_from_that_site_in_r²SCAN_Å": 0.0, "masses_amu": {"Be": 9.0, "Si": 28.1}, "1e20_per_cm3_as_percent_of_the_atoms": 0.1}, "series": ["Defects on Si's site in 4H-SiC, at a charge of −2, as scatterers of heat", "Be on Si's site in 4H-SiC, at each charge, as a scatterer of heat", "Be on Si's site in different crystals, at a charge of −2, as a scatterer of heat"], "method": {"programs": "VASP 6.6.1 for the forces, phono3py 4.13 for three-phonon scattering and the Boltzmann equation, FourPhonon 1.3 for four-phonon scattering, and our own scripts for the sum over the three lowest branches, isotope scattering (by Tamura's formula), relaxations, force constants and T-matrix", "steps": ["The defect's spin and starting structure were taken from a separate search of ours in VASP, among several structures. By that search's energies in r²SCAN, set against HSE06's band edges, this is its stable charge for Fermi levels from 1.24 to 3.14 eV above the valence-band top, in a gap of 3.14 eV.", "It was relaxed in r²SCAN in supercells of 72 and 256 sites, and from r²SCAN's structure in HSE06 and in PBEsol in 72, each at that method's own lattice constants, in a uniform background charge. Since one k-point can distort a defect in the small supercell, r²SCAN relaxed it there with 3 symmetric ones, and the force that one alone then leaves was taken out of the other two methods' relaxations. Its distances and stretching constants are given for the large supercell in r²SCAN, and for the small one in the other two.", "In each of those, force constants were calculated for the guest and its first neighbours, and for any far-moved or spin-bearing atoms and their neighbours, by moves of ±0.02 Å, with symmetry used for equivalent atoms. In r²SCAN's small supercell that was done for the nearest 17 atoms, out to about the second neighbours, and every method takes the outer ones' part from there. HSE06 and PBEsol take the change from the small supercell to the large one from r²SCAN. Further out, to about 8 Å, the change in the force constants comes from the defect's strain and the pure crystal's third-order constants.", "Each phonon's rate of scattering is the T-matrix's, which holds to all orders for one defect in an endless crystal (after Mingo and others, 2010). It's averaged over the defect's orientations, multiplied by the concentration, and added to the phonon's other rates. A rate that is given for a frequency is a weighted mean over the phonons within about 12% of it, each scaled to it as the fourth power (or within about 20% and as the square, for the pure crystal's). So near a sharp resonance it can be far from the rate at that very frequency. Mass and bonds interfere, so their separate parts don't add up to the whole. A resonance here is a frequency at which one scattering channel's phase shift rises through an odd multiple of π/2, where that channel scatters as strongly as it can. It may be sharp or very broad, and is counted only if the shift goes on by at least 0.1π before it falls back. The shifts are found with the crystal's spectrum smoothed over about 0.2% of its highest frequency, so a resonance that needs a sharper feature of that spectrum, such as a flat band's edge, isn't counted. In 200 tests on coarser grids of frequencies and wavevectors, 96% gave the same result within 3%. In the others the lowest resonance moved by up to 60%, or was found on only one grid.", "The pure crystal was relaxed in each method, at 0 K and with no thermal expansion. HSE06's was relaxed in r²SCAN with the hybrid's change in the forces and stress added, as found in a supercell of 72 atoms.", "Its harmonic force constants come from moving each atom by ±0.02 Å, in r²SCAN in a supercell of 256 atoms. HSE06's and PBEsol's are those, plus the method's own difference from r²SCAN in 72 atoms. Each supercell has one k-point, away from Γ, and a cutoff of 420 eV. The dipoles' long-range part has VASP's Born charges in PBEsol, and the electronic permittivity in r²SCAN from our DFT code. It's multiplied by 1.02 in HSE06 and 0.92 in PBEsol, as fitted to their distant force constants.", "Its third- and fourth-order constants were fitted to the forces in small, randomly shaken supercells, in r²SCAN and in PBEsol. HSE06 has no fit of its own. It takes r²SCAN's, with the third order multiplied by 1.03, the ratio of the two methods' cubic forces in one shaken supercell.", "The conductivity is the lattice's alone, with three-phonon, four-phonon and natural isotope scattering, and is a mean over directions unless one is named. Relaxation times were summed over a mesh of 3,703 wavevectors, except in the three lowest branches, which our own script summed over 6,000 distinct ones that crowd towards Γ. There the three- and four-phonon rates are interpolated, with the three-phonon ones near Γ calculated on meshes two and four times as fine. For longer waves than were calculated, both are taken to fall as the square of the frequency. What the full solution of the Boltzmann equation adds to the relaxation times' result was taken from a mesh of 1,125 wavevectors, and the tunnelling between branches was added."], "known_error": "This method missed our pass mark against measurements at 300 K. For 11 impurities that give few free carriers, r²SCAN's added thermal resistivity is typically off by a factor of 1.6, either way, where the mark was 1.5. The worst three are off by 2.5 to 3, and the conductivity itself typically by 22%. Of 21 pairs of their samples that differ clearly, 15 are in the right order. A twelfth impurity gave no result. It's much worse for dopants that give free carriers. For five in Si, 3C-SiC and GaN, the measured added resistivity is typically four times r²SCAN's, and can be far more, probably because the carriers' own scattering is left out. So these values aren't those of a crystal with that many free carriers. The change in the force constants is cut off beyond the nearest atoms, in every method alike. Against r²SCAN's own forces for a frozen sound wave, on ten dopants, that put the bonds' part of the scattering off by about 10% in the middle of the acoustic band, and by a typical factor of 1.5 (2.7 at worst) at the lowest frequencies tested, either way. Against published calculations of 12 defects, r²SCAN's added resistivity is within 40% for nine. For three shallow dopants it's about two to four times smaller than theirs, which we haven't explained."}, "results": {"r²SCAN": {"mean_conductivity_at_300_K_without_free_carriers_W_per_m_K": {"pure": 412, "1e17 per cm³": 412, "1e18 per cm³": 411, "1e19 per cm³": 398, "1e20 per cm³": 324, "1e21 per cm³": 169}, "defects_per_cm3_that_lower_it_by": {"a tenth": 3.5e+19, "half": 5.7e+20}, "with_1e20_defects_per_cm3": {"fall_at_300_K_percent": 21, "added_thermal_resistivity_at_300_K_m_K_per_kW": 0.66, "conductivity_at_300_K_with_part_of_the_scattering_W_per_m_K": {"the change of mass alone": 349, "the change of the bonds alone": 299}, "other_conductivities_W_per_m_K": {"across c, at 300 K": {"pure": 438, "with_defects": 339}, "along c, at 300 K": {"pure": 360, "with_defects": 293}, "at 200 K": {"pure": 898, "with_defects": 634}, "at 400 K": {"pure": 260, "with_defects": 216}, "at 600 K": {"pure": 150, "with_defects": 132}, "with boundaries that limit free paths to 20 nm, at 300 K": {"pure": 32.1, "with_defects": 28.3}, "with boundaries that limit free paths to 100 nm, at 300 K": {"pure": 93.8, "with_defects": 73.6}, "with boundaries that limit free paths to 1000 nm, at 300 K": {"pure": 233, "with_defects": 173}}, "below_which_half_of_the_heat_is_carried_by_relaxation_times_at_300_K": {"frequency_THz": {"pure": 5.1}, "free_path_nm": {"pure": 700}}, "mean_scattering_rates_of_phonons_at_300_K_per_ns": {"2 THz": {"by_the_defects": 0.056, "by_their_mass_alone": 0.032, "by_their_bonds_alone": 0.028, "in_the_pure_crystal": 1.9}, "3 THz": {"by_the_defects": 0.27, "by_their_mass_alone": 0.16, "by_their_bonds_alone": 0.16, "in_the_pure_crystal": 6.6}, "4 THz": {"by_the_defects": 0.8, "by_their_mass_alone": 0.49, "by_their_bonds_alone": 0.56, "in_the_pure_crystal": 6.6}, "6 THz": {"by_the_defects": 4.1, "by_their_mass_alone": 2.5, "by_their_bonds_alone": 5.1, "in_the_pure_crystal": 22}, "8 THz": {"by_the_defects": 19, "by_their_mass_alone": 9.0, "by_their_bonds_alone": 64, "in_the_pure_crystal": 30}, "12 THz": {"by_the_defects": 77, "by_their_mass_alone": 63, "by_their_bonds_alone": 89, "in_the_pure_crystal": 100}}}, "lowest_resonance": "none up to 13 THz, below which over 90% of the pure crystal's heat is carried", "the_guest's_neighbours": [{"to": "3 C", "distance_Å": 1.9, "stretching_constant_eV_per_Å2": 2.6}, {"to": "1 C", "distance_Å": 1.91, "stretching_constant_eV_per_Å2": 2.2}], "Si's_neighbours_in_the_pure_crystal": [{"to": "4 C", "distance_Å": 1.89, "stretching_constant_eV_per_Å2": 10.0}], "principal_stiffnesses_against_moving_that_atom_alone_eV_per_Å2": {"Be": [10.0, 10.6, 10.6], "Si in the pure crystal": [25.7, 26.5, 26.5]}}, "HSE06": {"mean_conductivity_at_300_K_without_free_carriers_W_per_m_K": {"pure": 454, "1e17 per cm³": 454, "1e18 per cm³": 452, "1e19 per cm³": 437, "1e20 per cm³": 350, "1e21 per cm³": 177}, "defects_per_cm3_that_lower_it_by": {"a tenth": 3.2e+19, "half": 5.1e+20}, "with_1e20_defects_per_cm3": {"fall_at_300_K_percent": 23, "added_thermal_resistivity_at_300_K_m_K_per_kW": 0.65, "conductivity_at_300_K_with_part_of_the_scattering_W_per_m_K": {"the change of mass alone": 380, "the change of the bonds alone": 330}, "other_conductivities_W_per_m_K": {"across c, at 300 K": {"pure": 482, "with_defects": 366}, "along c, at 300 K": {"pure": 396, "with_defects": 317}, "at 200 K": {"pure": 973, "with_defects": 671}, "at 400 K": {"pure": 287, "with_defects": 235}, "at 600 K": {"pure": 165, "with_defects": 144}, "with boundaries that limit free paths to 20 nm, at 300 K": {"pure": 33.0, "with_defects": 28.9}, "with boundaries that limit free paths to 100 nm, at 300 K": {"pure": 98.2, "with_defects": 75.9}, "with boundaries that limit free paths to 1000 nm, at 300 K": {"pure": 251, "with_defects": 182}}, "below_which_half_of_the_heat_is_carried_by_relaxation_times_at_300_K": {"frequency_THz": {"pure": 5.1}, "free_path_nm": {"pure": 820}}, "mean_scattering_rates_of_phonons_at_300_K_per_ns": {"2 THz": {"by_the_defects": 0.056, "by_their_mass_alone": 0.032, "by_their_bonds_alone": 0.028, "in_the_pure_crystal": 1.8}, "3 THz": {"by_the_defects": 0.27, "by_their_mass_alone": 0.16, "by_their_bonds_alone": 0.15, "in_the_pure_crystal": 6.0}, "4 THz": {"by_the_defects": 0.8, "by_their_mass_alone": 0.49, "by_their_bonds_alone": 0.54, "in_the_pure_crystal": 5.9}, "6 THz": {"by_the_defects": 4.1, "by_their_mass_alone": 2.6, "by_their_bonds_alone": 4.6, "in_the_pure_crystal": 20}, "8 THz": {"by_the_defects": 20, "by_their_mass_alone": 9.2, "by_their_bonds_alone": 51, "in_the_pure_crystal": 30}, "12 THz": {"by_the_defects": 77, "by_their_mass_alone": 63, "by_their_bonds_alone": 88, "in_the_pure_crystal": 91}}}, "lowest_resonance": "none up to 13 THz, below which over 90% of the pure crystal's heat is carried", "the_guest's_neighbours": [{"to": "3 C", "distance_Å": 1.89, "stretching_constant_eV_per_Å2": 3.1}, {"to": "1 C", "distance_Å": 1.91, "stretching_constant_eV_per_Å2": 2.6}], "Si's_neighbours_in_the_pure_crystal": [{"to": "4 C", "distance_Å": 1.88, "stretching_constant_eV_per_Å2": 10.5}], "principal_stiffnesses_against_moving_that_atom_alone_eV_per_Å2": {"Be": [10.6, 11.2, 11.2], "Si in the pure crystal": [26.4, 27.1, 27.1]}}, "PBEsol": {"mean_conductivity_at_300_K_without_free_carriers_W_per_m_K": {"pure": 415, "1e17 per cm³": 414, "1e18 per cm³": 413, "1e19 per cm³": 400, "1e20 per cm³": 322, "1e21 per cm³": 163}, "defects_per_cm3_that_lower_it_by": {"a tenth": 3.3e+19, "half": 5.3e+20}, "with_1e20_defects_per_cm3": {"fall_at_300_K_percent": 22, "added_thermal_resistivity_at_300_K_m_K_per_kW": 0.69, "conductivity_at_300_K_with_part_of_the_scattering_W_per_m_K": {"the change of mass alone": 349, "the change of the bonds alone": 309}, "other_conductivities_W_per_m_K": {"across c, at 300 K": {"pure": 440, "with_defects": 337}, "along c, at 300 K": {"pure": 363, "with_defects": 293}, "at 200 K": {"pure": 888, "with_defects": 615}, "at 400 K": {"pure": 262, "with_defects": 216}, "at 600 K": {"pure": 151, "with_defects": 133}, "with boundaries that limit free paths to 20 nm, at 300 K": {"pure": 31.6, "with_defects": 27.7}, "with boundaries that limit free paths to 100 nm, at 300 K": {"pure": 92.0, "with_defects": 71.4}, "with boundaries that limit free paths to 1000 nm, at 300 K": {"pure": 230, "with_defects": 170}}, "below_which_half_of_the_heat_is_carried_by_relaxation_times_at_300_K": {"frequency_THz": {"pure": 4.9}, "free_path_nm": {"pure": 850}}, "mean_scattering_rates_of_phonons_at_300_K_per_ns": {"2 THz": {"by_the_defects": 0.064, "by_their_mass_alone": 0.036, "by_their_bonds_alone": 0.032, "in_the_pure_crystal": 2.2}, "3 THz": {"by_the_defects": 0.3, "by_their_mass_alone": 0.18, "by_their_bonds_alone": 0.18, "in_the_pure_crystal": 6.0}, "4 THz": {"by_the_defects": 0.91, "by_their_mass_alone": 0.57, "by_their_bonds_alone": 0.63, "in_the_pure_crystal": 5.8}, "6 THz": {"by_the_defects": 4.9, "by_their_mass_alone": 3.0, "by_their_bonds_alone": 5.6, "in_the_pure_crystal": 23}, "8 THz": {"by_the_defects": 28, "by_their_mass_alone": 12, "by_their_bonds_alone": 56, "in_the_pure_crystal": 35}, "12 THz": {"by_the_defects": 81, "by_their_mass_alone": 74, "by_their_bonds_alone": 85, "in_the_pure_crystal": 100}}}, "lowest_resonance": "none up to 12 THz, below which over 90% of the pure crystal's heat is carried", "the_guest's_neighbours": [{"to": "3 C", "distance_Å": 1.89, "stretching_constant_eV_per_Å2": 3.2}, {"to": "1 C", "distance_Å": 1.91, "stretching_constant_eV_per_Å2": 2.8}], "Si's_neighbours_in_the_pure_crystal": [{"to": "4 C", "distance_Å": 1.89, "stretching_constant_eV_per_Å2": 10.1}], "principal_stiffnesses_against_moving_that_atom_alone_eV_per_Å2": {"Be": [10.1, 10.7, 10.7], "Si in the pure crystal": [24.6, 25.3, 25.3]}}}, "agreement": "At 300 K, 1e20 of these defects per cm³ lower the mean conductivity by 21% in r²SCAN, 23% in HSE06 and 22% in PBEsol. So the methods agree closely on the added resistivity, whose largest value is 1.06 times the smallest. Beside that of the Si that it replaces, the guest's mean stiffness is 60% lower in r²SCAN, 59% lower in HSE06 and 58% lower in PBEsol. In every method the change of the bonds alone scatters more than that of mass. None of them has a resonance in the range that was searched.", "structure": {"host": {"cell_in_Å": {"r²SCAN": {"a": 3.076, "c": 10.071}, "HSE06": {"a": 3.069, "c": 10.048}, "PBEsol": {"a": 3.079, "c": 10.08}}, "sites_in_r²SCAN": [["Si", "2a", 0.0, 0.0, 0.0], ["Si", "2b", 0.3333, 0.6667, 0.25], ["C", "2a", 0.0, 0.0, 0.1874], ["C", "2b", 0.3333, 0.6667, 0.4381]], "starting_structure": "a calculated one from the Alexandria database"}, "the_guest's_place_in_r²SCAN_as_fractions_of_the_cell": [0.335, 0.668, 0.25], "nearby_atoms_in_r²SCAN_in_Å_from_the_guest_with_x_along_a_and_y_in_the_plane_of_a_and_b": [["Be", 0.0, 0.0, 0.0], ["C", 1.55, 0.89, -0.63], ["C", 0.0, -1.79, -0.63], ["C", -1.55, 0.89, -0.63], ["C", 0.0, 0.0, 1.91], ["Si", 0.0, -1.74, 2.49], ["Si", -1.54, 0.88, -2.47], ["Si", -1.51, 0.87, 2.49], ["Si", -1.53, 2.62, -0.01], ["Si", 1.5, -2.64, -0.01], ["Si", 3.03, 0.01, -0.01], ["Si", 1.53, 0.88, -2.47], ["Si", 1.5, 0.87, 2.49], ["Si", 1.53, 2.62, -0.01], ["Si", 0.0, -1.77, -2.47], ["Si", -3.04, 0.01, -0.01], ["Si", -1.51, -2.64, -0.01]]}, "notes": {"on all the methods": ["These values are for this defect alone, spread at random, with no clusters or precipitates. The higher concentrations may be far more than the crystal can dissolve.", "A charged defect comes with free carriers or with other defects that balance its charge, and their own scattering is left out, as is any heat that carriers conduct. For a shallow dopant, the free carriers can scatter more than the dopant does.", "The charge's pull on the ions is included only within the supercell. In 16 tests in r²SCAN, carrying it on to 11 Å by Coulomb's law typically raised the added resistivity by about 10% (from −4 to +21%), so it's probably a little low here, unless other charges screen that pull. The rates at the lowest frequencies typically rose by half, and at most nearly threefold, while some others fell. In 56 more tests it moved the lowest resonance by over 10% in about a tenth, and at most by a factor of two.", "Spin–orbit coupling is left out.", "In r²SCAN, the added resistivity at 1e20 per cm³ changes by 1.8% without the finest mesh of wavevectors, by relaxation times, and by 21% if the second neighbours' own force constants come from the strain alone. So the change in the bonds reaches far, and some of it probably lies beyond the atoms that were moved.", "The pure crystal's own force constants and scattering rates were calculated once beforehand, in 392 core-hours, which the runs below leave out.", "VASP prints its BRMIX warning once in a charged cell's first, rough run, since that starts from neutral atoms' density. That one is harmless."]}, "run_times": ["r²SCAN relaxation in VASP, 2 runs (72 to 256 atoms): 351 to 1,612 s each on 32 vCPUs (AMD EPYC, Intel Xeon).", "r²SCAN relaxation in VASP (72 atoms): 180 s on 16 vCPUs (Intel Xeon).", "r²SCAN force constants in VASP (72 atoms): 1,445 s on 16 vCPUs (AMD EPYC).", "the change in the force constants, and the supercell's stability, 4 runs: 1 to 2 s each on 4 vCPUs (AMD EPYC, Intel Xeon).", "r²SCAN force constants in VASP, 3 runs (256 atoms): 1,807 to 1,924 s each on 32 vCPUs (AMD EPYC).", "the T-matrix, and the Boltzmann equation in phono3py, 3 runs: 306 to 405 s each on 16 vCPUs (AMD EPYC).", "the scattering's phase shifts, for any resonances, 3 runs: 60 to 84 s each on 16 vCPUs (AMD EPYC, Intel Xeon).", "HSE06 relaxation in VASP (72 atoms): 238 s on 16 vCPUs (Intel Xeon).", "HSE06 force constants in VASP (72 atoms): 1,386 s on 16 vCPUs (AMD EPYC).", "PBEsol relaxation in VASP (72 atoms): 42 s on 16 vCPUs (Intel Xeon).", "PBEsol force constants in VASP (72 atoms): 275 s on 16 vCPUs (AMD EPYC)."]}